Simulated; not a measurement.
{"formula": "Tm2Si2O7", "space_group": "C2/m", "property": "Seebeck coefficient against doping and temperature", "of": {"carriers": "electrons"}, "method": {"name": "Boltzmann equation at a constant relaxation time, on HSE06's bands without spin–orbit coupling, as our own script fitted them to its levels and r²SCAN's", "program": "Our DFT code and BoltzTraP2 26.3.1", "known_error": "In our only tests with gaps over 1 eV in r²SCAN, on three oxides and TiCoSb, whose gaps reach 2.2 eV, it fell short of all 14 measured coefficients, typically by a third. Those tests were with spin–orbit coupling."}, "notes": ["BoltzTraP2 interpolated the bands from 212 k-points that symmetry leaves distinct, and misses further points near the edges by about 1 meV.", "Each mass is that of one parabolic band with as many electrons and the same conductivity or Seebeck coefficient.", "The values without an axis are for grains of all orientations side by side. In so low a symmetry the axes are the conductivity's principal ones, which are found anew at each doping and temperature.", "While one sign of carrier conducts, the coefficient depends on how the relaxation time changes with energy, and not on its length. The second set of values has scattering in proportion to the density of states, which in doped crystals missed measurements by more, nearly always falling short, and sometimes had the wrong sign.", "The highest power factor is sought among the dopings of 10¹⁷ to 10²¹ per cm³ that give the coefficient the carriers' own sign, and leave the Fermi level within 0.5 eV of the gap.", "Doping only moves the Fermi level in the static crystal's bands, which is crude at 10²¹ per cm³. Phonon drag and polarons are left out, and whether the crystal can be so doped or so heated isn't calculated.", "The remaining notes are on the crystal's structure and ground state.", "Tm is calculated as trivalent, with its 4f electrons held in the core, so their moment and levels are left out. Its PAW file is pslibrary's, regenerated with an added f projector that was set by agreement with VASP.", "Tm's empty 4f level may really lie below the conduction band, and narrow the gap.", "The gap in r²SCAN is usually too narrow, unless a real 4f level lies inside it."], "caution": "Some of these results are doubtful; see the notes after them.", "structure": {"cell": {"a": 6.773, "b": 8.844, "c": 4.718, "beta": 102.02}, "sites": [["Tm", "4g", 0, 0.3073, 0], ["Si", "4i", 0.2201, 0, 0.4117], ["O", "2c", 0, 0, 0.5], ["O", "4i", 0.384, 0, 0.7162], ["O", "8j", 0.2366, 0.1513, 0.2199]], "relaxed_in": "r²SCAN", "starting_structure": "a measured one from the Crystallography Open Database"}, "values": {"net_doping_per_cm3": [1e+18, 1e+19, 1e+20, 1e+21], "seebeck_coefficient_microvolt_per_K": {"300 K": [-401, -210, -67, null], "600 K": [-491, -295, -122, null], "900 K": [-544, -348, -164, null]}, "seebeck_coefficient_with_scattering_by_density_of_states_microvolt_per_K": {"300 K": [-351, -167, -43, null], "600 K": [-442, -248, -85, null], "900 K": [-493, -297, -119, null]}, "seebeck_coefficient_by_axis_microvolt_per_K": {"best conducting": {"300 K": [-400, -210, -67, null], "600 K": [-491, -295, -122, null], "900 K": [-544, -348, -164, null]}, "second": {"300 K": [-401, -211, -68, null], "600 K": [-492, -296, -123, null], "900 K": [-546, -349, -166, null]}, "third": {"300 K": [-400, -210, -67, null], "600 K": [-490, -294, -121, null], "900 K": [-543, -346, -162, null]}}, "conductivity_over_relaxation_time_1e18_per_ohm_m_s": {"300 K": [0.057, 0.57, 5.4, null], "600 K": [0.055, 0.55, 5.3, null], "900 K": [0.054, 0.53, 5.2, null]}, "conductivity_over_relaxation_time_by_axis_1e18_per_ohm_m_s": {"best conducting": {"300 K": [0.06, 0.6, 5.7, null], "600 K": [0.058, 0.58, 5.6, null], "900 K": [0.057, 0.56, 5.5, null]}, "second": {"300 K": [0.056, 0.56, 5.4, null], "600 K": [0.055, 0.55, 5.3, null], "900 K": [0.054, 0.53, 5.2, null]}, "third": {"300 K": [0.054, 0.54, 5.2, null], "600 K": [0.053, 0.52, 5.0, null], "900 K": [0.051, 0.51, 4.9, null]}}, "fermi_level_above_the_conduction_band_bottom_eV": {"300 K": [-0.05, 0.02, 0.15, null], "600 K": [-0.17, -0.04, 0.14, null], "900 K": [-0.3, -0.11, 0.11, null]}, "conductivity_mass_in_electron_masses": {"300 K": [0.49, 0.5, 0.52, null], "600 K": [0.51, 0.51, 0.53, null], "900 K": [0.53, 0.53, 0.54, null]}, "seebeck_mass_in_electron_masses": {"300 K": [0.49, 0.49, 0.49, null], "600 K": [0.49, 0.49, 0.5, null], "900 K": [0.49, 0.49, 0.5, null]}, "highest_power_factor_over_relaxation_time_1e10_W_per_m_K2_s": {"300 K": 2.9, "600 K": 8.0, "900 K": 14}, "doping_at_that_power_factor_per_cm3": {"300 K": 3e+19, "600 K": 8e+19, "900 K": 1e+20}, "seebeck_coefficient_at_that_power_factor_microvolt_per_K": {"300 K": -130, "600 K": -134, "900 K": -138}, "gap_of_these_bands_eV": 6.63}, "ground_state": {"method": "r²SCAN", "program": "our DFT code", "energy_above_hull_meV_per_atom": 0, "magnetic_order_without_4f_moments": "none"}, "notes_on_the_results": {"notes": ["The bands are r²SCAN's, corrected by a fit to HSE06's own levels at 62 k-points. Near the edges the fit misses a point that is left out of it by about 2 meV, on average.", "The bands have a gap of 6.63 eV, against a gap of 5.49 eV in r²SCAN. The 4f electrons of Tm are held in the core. That leaves out their moments, which would scatter the carriers, and their levels, which may lie in the gap and trap them.", "Within 0.3 eV of their bottom, the conduction bands have minima at Γ (one valley).", "These bands leave out spin–orbit coupling, which our DFT code can't give with the PAW files that we made to hold 4f in the core. It would change the coefficient wherever it splits or moves a band's edge. In VASP's r²SCAN, the bands have a gap of 5.49 eV with it, and a gap of 5.49 eV without.", "A null Seebeck coefficient at one doping is where the Fermi level would lie over 0.5 eV beyond the gap, which wasn't calculated."]}, "run_times": {"this_property": ["Our DFT code, r²SCAN single point with band energies, 6 runs (11 atoms, 75 k-points): from 7 s (bands at 6 k-points) to 13 s (bands at 89 k-points) on 4 vCPUs (AMD EPYC), summing to 59 s.", "Gaussian-process model of a hybrid's correction to the bands, 3 runs: 2 to 3 s each on 4 vCPUs (AMD EPYC), summing to 7 s.", "Our DFT code, HSE06 single point with band energies, 2 runs (11 atoms, 36 k-points, light settings): 94 s (bands at 20 k-points) and 2.0 min (bands at 28 k-points) on 16 vCPUs (AMD EPYC).", "BoltzTraP2, band interpolation and Boltzmann transport (11 atoms, 8 bands, 212 irreducible k-points): 5 s on 4 vCPUs (AMD EPYC).", "BoltzTraP2, band interpolation and search for valleys (11 atoms, 8 bands, 212 irreducible k-points): 3 s on 4 vCPUs (AMD EPYC).", "Together these used 63 vCPU-minutes."]}}